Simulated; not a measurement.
{"formula": "CsPbNpCl6", "space_group": "Imma", "property": "orbital make-up of the electronic states", "method": {"name": "r²SCAN+U (U = 1 eV on Np), with Löwdin's projections of the states", "program": "dft", "known_error": "We haven't tested it with a U on an f shell, and without a U another choice of orbitals often changes a share by 10 to 60% of itself, and typically moves a centre by 0.1 eV, or by 0.3 for an early metal's d and 0.7 for a metal's p."}, "notes": ["The DFT code projects the states on free atoms' orbitals, made orthogonal by Löwdin's method, and our own script averages over energy, so counts and shares are approximate.", "A shell's centre is the mean energy of the middle 80% of its filled states, over all its element's atoms, and its marks are the means around their 10% and 90% points. Its count includes its share of the bonds, so a formally empty shell has one too.", "Energies are from the valence-band top, and states are counted down to −12 eV, or −17 for Cs 5p, Pb 6s, Pb 6p, Np 6d and Cl 3p. A shell may have gaps between its marks, so its centre is a mean and needn't be a level. Weight in a distant band can pull a mark far out, and the centre too.", "The U lowers the filled states of the shell that it acts on and raises the empty ones, so these figures depend on its size.", "In reality the 5f states of Np are much changed by spin–orbit coupling and by correlation, which are left out, so their figures are only a rough guide.", "The shares of the highest filled and the lowest empty state are means over any states that are degenerate with them. Those within 0.3 eV can differ, since a flatter band nearby can outweigh that state.", "The rest of the states lies in shells that aren't named, such as most elements' outer s, or in no orbital, as between the atoms. Most metals' empty p shells aren't projected on, so their neighbours' counts and shares take in part of that weight.", "The empty d shell of Cs isn't projected on, so the other atoms' shares take in part of that weight.", "The d shell of Np is wide enough to take in part of the neighbours' states, so its weight in the filled states can be too high.", "These states are calculated without spin–orbit coupling, which would split Cs 5p and Pb 6p.", "The remaining notes are on the crystal's structure and ground state.", "The ground state's moments on neptunium are the spins alone, without the orbital moments that spin–orbit coupling brings. The real moments on neptunium, and their order, may be quite different, or they may vanish.", "With spin–orbit coupling a gap in r²SCAN+U is usually too narrow, so it needn't be nearer the real one than the gap without.", "r²SCAN+U can choose the wrong magnetic order, or give one to a crystal that really has none."], "caution": "The crystal's structure or ground state is in some doubt; see the notes after the results.", "values": {"filled_shells": {"Cs 5p": {"electrons_per_atom": 6.0, "centre_eV": -8.86, "lower_mark_eV": -8.9, "upper_mark_eV": -8.8}, "Pb 6s": {"electrons_per_atom": 2.0, "centre_eV": -7.04, "lower_mark_eV": -8.8, "upper_mark_eV": -1.6}, "Pb 6p": {"electrons_per_atom": 1.2, "centre_eV": null, "lower_mark_eV": null, "upper_mark_eV": -3.0}, "Np 6d": {"electrons_per_atom": 1.6, "centre_eV": null, "lower_mark_eV": null, "upper_mark_eV": -3.0}, "Np 5f": {"electrons_per_atom": 4.2, "centre_eV": -0.32, "lower_mark_eV": -2.0, "upper_mark_eV": 0.0}, "Cl 3p": {"electrons_per_atom": 5.5, "centre_eV": -3.05, "lower_mark_eV": -4.1, "upper_mark_eV": -2.2}}, "shares_within_0.3_eV_of_the_valence_band_top_percent": {"Np 5f": 90, "Cl 3p": 8, "the rest": 1}, "shares_within_0.3_eV_of_the_conduction_band_bottom_percent": {"Np 5f": 91, "Pb 6p": 3, "Cl 3p": 3, "Np 6d": 1, "the rest": 3}, "shares_of_the_highest_filled_state_percent": {"Np 5f": 86, "Cl 3p": 13, "Pb 6s": 1, "the rest": 1}, "shares_of_the_lowest_empty_state_percent": {"Np 5f": 90, "Pb 6p": 6, "Cl 3p": 2, "the rest": 3}}, "structure": {"cell": {"a": 9.933, "b": 10.343, "c": 14.822}, "sites": [["Cs", "4e", 0, 0.25, 0.5737], ["Pb", "4c", 0.25, 0.25, 0.25], ["Np", "4a", 0, 0, 0], ["Cl", "4e", 0, 0.25, 0.3429], ["Cl", "4e", 0, 0.25, 0.9341], ["Cl", "16j", 0.2014, 0.0407, 0.123]], "relaxed_in": "r²SCAN+U (U = 1 eV on Np)", "starting_structure": "a calculated one from the Alexandria database"}, "ground_state": {"method": "r²SCAN+U", "program": "dft", "energy_above_hull_meV_per_atom": 107, "magnetic_order": "antiferromagnetic"}, "notes_on_the_results": {"notes": ["Part of Pb 6p lies far down, among the s bands, which pull its lower mark down to −15.1 eV, and can pull its centre too, which comes out at −5.47 eV, so neither is given as a value.", "Part of Np 6d lies far down, among the s bands, which pull its lower mark down to −15.4 eV, and can pull its centre too, which comes out at −5.66 eV, so neither is given as a value.", "The highest energy at which Cs 5p holds most of the states is −8.79 eV, and the next band begins 0.60 eV above that.", "The remaining notes are on the crystal's structure and ground state.", "The electrons with a U may settle in several states, and this is the lowest that a search found in this cell."]}, "run_times": {"this_property": ["r²SCAN+U single point with density of states (18 atoms, 4×4×4 k-mesh, 8×8×8 k-mesh for the density of states, spin-polarised): 9.6 min on 16 vCPUs (Intel Xeon)."]}}